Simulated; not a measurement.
{"formula": "Hg(HF)2(AsF6)2", "space_group": "P-1", "property": "band gap", "method": {"name": "HSE06, without phonons or spin–orbit coupling, but for the values that name the coupling", "program": "dft"}, "notes": ["HSE06's band edges were sought on its k-mesh, at points where the ground state's bands lie at or near their edges, and where its own levels pointed to a narrower gap. So a place that symmetry doesn't fix is usually taken from those bands, and is only rough.", "The change that spin–orbit coupling makes to the gap is from HSE06 made self-consistent with it.", "Coordinates of k are in the reciprocal axes of the conventional cell."], "caution": "The crystal's structure or ground state is in some doubt; see the notes after the results.", "structure": {"cell": {"a": 4.847, "b": 6.944, "c": 7.449, "alpha": 93.14, "beta": 77.3, "gamma": 77.71}, "sites": [["Hg", "1a", 0, 0, 0], ["As", "2i", 0.3791, 0.3098, 0.258], ["H", "2i", 0.0706, 0.3502, 0.8153], ["F", "2i", 0.0821, 0.4265, 0.1706], ["F", "2i", 0.178, 0.2169, 0.8141], ["F", "2i", 0.1601, 0.3041, 0.4682], ["F", "2i", 0.3128, 0.0793, 0.1813], ["F", "2i", 0.3145, 0.8251, 0.6822], ["F", "2i", 0.3961, 0.7048, 0.9678], ["F", "2i", 0.4471, 0.5328, 0.3147]], "relaxed_in": "r²SCAN+rVV10", "starting_structure": "a measured one from the Crystallography Open Database"}, "values": {"band_gap_eV": 6.02, "gap_type": "indirect, but nearly direct", "valence_top_at": "near k = (−0.17, 0.27, 0.11)", "conduction_bottom_at": "Γ", "least_direct_gap_eV": 6.03, "least_direct_gap_at": "Γ", "band_gap_with_spin_orbit_eV": 5.88, "least_direct_gap_with_spin_orbit_eV": 5.89}, "ground_state": {"method": "r²SCAN+rVV10", "program": "dft", "energy_above_hull_meV_per_atom": 1, "band_gap_eV": 4.46, "band_gap_with_spin_orbit_eV": 4.33, "magnetic_order": "none"}, "notes_on_the_results": {"notes": ["The remaining notes are on the crystal's structure and ground state.", "The crystal's relaxation moved far from the starting structure.", "Its volume ends 6% smaller than in the measured structure from which it began. The calculation leaves out thermal and zero-point expansion."], "on_the_method": {"known_error": "In our tests on 19 halides to which it gave over 6 eV, HSE06 was 2 eV narrower than the measured gap on average."}}, "run_times": {"this_property": ["HSE06 single point with band energies, 2 runs (19 atoms): 15 s (20 k-points, bands at 2 k-points) and 31 s (24 k-points, bands at 5 k-points) on 16 vCPUs (Intel Xeon).", "HSE06+SOC single point with band energies (19 atoms, 20 k-points, bands at 2 k-points): 3.0 min on 16 vCPUs (Intel Xeon).", "Together these used 61 vCPU-minutes."]}}